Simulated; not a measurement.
{"formula": "CaSnV2O8", "space_group": "C2/m", "property": "spin–orbit splittings at the band edges", "method": {"name": "r²SCAN with spin–orbit coupling", "program": "our DFT code", "known_error": "In our tests on 11 semiconductors with no atom heavier than tellurium, r²SCAN's split-off energies were typically 5% under the measured ones (in Carrier and Wei, arXiv:cond-mat/0403409), while its gaps are usually too narrow, and its spin splittings have had only one test against measurement (Sakano et al., arXiv:1205.3005)."}, "notes": ["The bands, and so the gap, were made self-consistent with spin–orbit coupling, with no atom moved.", "The crystal has an inversion, which with time reversal keeps every level twofold, so no band's spins are split.", "Coordinates of k are in the reciprocal axes of the conventional cell.", "The remaining notes are on the crystal's structure and ground state.", "In our tests on thirteen oxides of pentavalent V, the gap in r²SCAN was from 13% narrower than the measured one to 30% wider, and more often wider."], "structure": {"cell": {"a": 8.543, "b": 5.712, "c": 6.95, "beta": 90}, "sites": [["Ca", "2a", 0, 0, 0], ["Sn", "2c", 0, 0, 0.5], ["V", "4i", 0.3629, 0, 0.7299], ["O", "4i", 0.2358, 0, 0.5437], ["O", "4i", 0.2708, 0, 0.936], ["O", "8j", 0.0236, 0.2418, 0.2816]], "relaxed_in": "r²SCAN", "starting_structure": "a calculated one from the Open Quantum Materials Database"}, "values": {"r²SCAN_gap_without_the_coupling_eV": 3.48, "r²SCAN_gap_with_the_coupling_eV": 3.48, "valence_top_at": "zone-boundary point k = (0, 0, 0.5)", "conduction_bottom_at": "near k = (0, 0.64, 0)", "valence_spin_splitting_meV": 0, "valence_spin_splitting_coefficient_α_eV_Å": 0, "conduction_spin_splitting_meV": 0, "conduction_spin_splitting_coefficient_α_eV_Å": 0}, "ground_state": {"method": "r²SCAN", "program": "our DFT code", "energy_above_hull_meV_per_atom": 2, "magnetic_order": "none"}, "repeats": [{"of": "a study of the band edges with spin–orbit coupling", "report": ["VASP calculated the crystal again in r²SCAN with spin–orbit coupling, self-consistently and with no atom moved. VASP's levels were taken at the k-points of our DFT code's edges. The bands without the coupling are our DFT code's.", "Band gap with the coupling: 3.47 eV, indirect, from the zone-boundary point k = (0, 0, 0.5) to a point near k = (0, 0.64, 0). Here k is in the reciprocal axes of the conventional cell.", "Without the coupling, neither edge is a threefold level that lies clear of the other bands, so no split-off energy is given.", "The crystal has an inversion, which with time reversal keeps every level twofold, so no band's spins are split."]}], "notes_on_the_results": {"notes": ["Without the coupling, neither edge is a threefold level that lies clear of the other bands, so no split-off energy is given."]}, "run_times": {"this_property": ["Our DFT code, r²SCAN+SOC single point with band energies (12 atoms, 48 k-points, with a search for the band edges over many further k-points): 14 s on 16 vCPUs (AMD EPYC)."]}}